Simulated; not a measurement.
{"series": "Core levels of the products of the adsorption of EtSH on metals with adsorbed O", "what_changes": "the metal, with its usual cover of O", "about": "These values are gathered from the members' own records, and the series may have further members that aren't given here. A pair of members is compared in the methods that have both. The methods disagree on it if two put it in opposite orders, each by more than any stated margin, and it's otherwise too close to tell if one is within that margin. Signs are counted likewise. A percentage is null where the mean size is within the margin. Agreement between methods doesn't show that they're right.", "quantities": [{"quantity": "S 2p3/2 binding energy from the Fermi level, in eV", "methods_and_checks": ["Plane-wave PAW DFT in VASP 6.6.1, as the difference of total energies with and without a core hole, corrected on a surface for the hole's periodic images. Each functional takes the same structure, which r²SCAN+rVV10 in our DFT code relaxed, mostly from a learned potential's proposal. Each element's binding energies are tied to one measured line, so the functionals' agreement on their size shows little, and it's their changes between members that test them. The runs have a frozen core, and on our test molecules r²SCAN's 2p shifts of Al, Si, P and S were on average 6 to 7% larger than all-electron PySCF's, by up to 0.6 eV, and some metals' were off by as large a share or more. A small shift whose initial- and final-state parts nearly cancel can be off by a larger one. A member with unlike atoms of an element gives the sort that its note names. Unless the quantity names an element, that atom can be of another element from one member to the next, as the one that binds comes first. Outside metals each face has its own zero, its vacuum level, so a change of binding energy between faces includes that of their potentials, and spectra wouldn't show it as it stands. Members can differ in their site and coverage, and their own records have the known errors."], "members": [{"member": "Mo(110), with half a layer of O in threefold hollows (2×1)", "note": "2p3/2 of S in C2H5S, bonded to C, and to 3 Mo of the surface; its sort is unchecked against measurements", "r²SCAN": 162.22, "RPBE": 162.31, "PBEsol": 162.39}, {"member": "W(110), with half a layer of O in threefold hollows (2×1)", "note": "2p3/2 of S in C2H5S, bonded to C, and to 3 W of the surface; its sort is unchecked against measurements", "r²SCAN": 162.48, "RPBE": 162.56, "PBEsol": 162.62}], "agreement": {"margin": 0.1, "all methods": {"on_each_member's_sign": {"agree": 2, "disagree": 0}, "on_each_pair's_order": {"agree": 1, "disagree": 0}}, "RPBE against r²SCAN": {"on_each_member's_sign": {"agree": 2, "disagree": 0}, "on_each_pair's_order": {"agree": 1, "disagree": 0}, "mean_difference": 0.085, "mean_absolute_difference_as_percent_of_the_mean_size": 0.1, "mean_absolute_difference_in_changes_between_members_as_percent_of_their_mean_size": 3.8}, "PBEsol against r²SCAN": {"on_each_member's_sign": {"agree": 2, "disagree": 0}, "on_each_pair's_order": {"agree": 1, "disagree": 0}, "mean_difference": 0.155, "mean_absolute_difference_as_percent_of_the_mean_size": 0.1, "mean_absolute_difference_in_changes_between_members_as_percent_of_their_mean_size": 11.5}}}, {"quantity": "shift from free EtSH's S bonded to H and C, in eV", "methods_and_checks": ["Plane-wave PAW DFT in VASP 6.6.1, as the difference of total energies with and without a core hole, corrected on a surface for the hole's periodic images. Each functional takes the same structure, which r²SCAN+rVV10 in our DFT code relaxed, mostly from a learned potential's proposal. Each element's binding energies are tied to one measured line, so the functionals' agreement on their size shows little, and it's their changes between members that test them. The runs have a frozen core, and on our test molecules r²SCAN's 2p shifts of Al, Si, P and S were on average 6 to 7% larger than all-electron PySCF's, by up to 0.6 eV, and some metals' were off by as large a share or more. A small shift whose initial- and final-state parts nearly cancel can be off by a larger one. A member with unlike atoms of an element gives the sort that its note names. Unless the quantity names an element, that atom can be of another element from one member to the next, as the one that binds comes first. Outside metals each face has its own zero, its vacuum level, so a change of binding energy between faces includes that of their potentials, and spectra wouldn't show it as it stands. Members can differ in their site and coverage, and their own records have the known errors."], "members": [{"member": "Mo(110), with half a layer of O in threefold hollows (2×1)", "note": "2p3/2 of S in C2H5S, bonded to C, and to 3 Mo of the surface; counted from free EtSH's S bonded to H and C; its sort is unchecked against measurements", "r²SCAN": -1.86, "RPBE": -1.95, "PBEsol": -1.67}, {"member": "W(110), with half a layer of O in threefold hollows (2×1)", "note": "2p3/2 of S in C2H5S, bonded to C, and to 3 W of the surface; counted from free EtSH's S bonded to H and C; its sort is unchecked against measurements", "r²SCAN": -1.61, "RPBE": -1.73, "PBEsol": -1.45}], "agreement": {"margin": 0.1, "all methods": {"on_each_member's_sign": {"agree": 2, "disagree": 0}, "on_each_pair's_order": {"agree": 1, "disagree": 0}}, "RPBE against r²SCAN": {"on_each_member's_sign": {"agree": 2, "disagree": 0}, "on_each_pair's_order": {"agree": 1, "disagree": 0}, "mean_difference": -0.105, "mean_absolute_difference_as_percent_of_the_mean_size": 6.1, "mean_absolute_difference_in_changes_between_members_as_percent_of_their_mean_size": 12.0}, "PBEsol against r²SCAN": {"on_each_member's_sign": {"agree": 2, "disagree": 0}, "on_each_pair's_order": {"agree": 1, "disagree": 0}, "mean_difference": 0.175, "mean_absolute_difference_as_percent_of_the_mean_size": 10.1, "mean_absolute_difference_in_changes_between_members_as_percent_of_their_mean_size": 12.0}}}, {"quantity": "C 1s binding energy from the Fermi level, in eV", "methods_and_checks": ["Plane-wave PAW DFT in VASP 6.6.1, as the difference of total energies with and without a core hole, corrected on a surface for the hole's periodic images. Each functional takes the same structure, which r²SCAN+rVV10 in our DFT code relaxed, mostly from a learned potential's proposal. Each element's binding energies are tied to one measured line, so the functionals' agreement on their size shows little, and it's their changes between members that test them. The runs have a frozen core, and on our test molecules r²SCAN's 2p shifts of Al, Si, P and S were on average 6 to 7% larger than all-electron PySCF's, by up to 0.6 eV, and some metals' were off by as large a share or more. A small shift whose initial- and final-state parts nearly cancel can be off by a larger one. A member with unlike atoms of an element gives the sort that its note names. Unless the quantity names an element, that atom can be of another element from one member to the next, as the one that binds comes first. Outside metals each face has its own zero, its vacuum level, so a change of binding energy between faces includes that of their potentials, and spectra wouldn't show it as it stands. Members can differ in their site and coverage, and their own records have the known errors."], "members": [{"member": "Mo(110), with half a layer of O in threefold hollows (2×1)", "note": "1s of C in C2H5S, bonded to 2 H, C and S; its sort is unchecked against measurements", "r²SCAN": 284.63, "RPBE": 284.64, "PBEsol": 284.66}, {"member": "W(110), with half a layer of O in threefold hollows (2×1)", "note": "1s of C in C2H5S, bonded to 2 H, C and S; its sort is unchecked against measurements", "r²SCAN": 284.71, "RPBE": 284.71, "PBEsol": 284.75}], "agreement": {"margin": 0.1, "all methods": {"on_each_member's_sign": {"agree": 2, "disagree": 0}, "on_each_pair's_order": {"agree": 0, "disagree": 0, "too_close_to_tell": 1}}, "RPBE against r²SCAN": {"on_each_member's_sign": {"agree": 2, "disagree": 0}, "on_each_pair's_order": {"agree": 0, "disagree": 0, "too_close_to_tell": 1}, "mean_difference": 0.005, "mean_absolute_difference_as_percent_of_the_mean_size": 0.0, "mean_absolute_difference_in_changes_between_members_as_percent_of_their_mean_size": null}, "PBEsol against r²SCAN": {"on_each_member's_sign": {"agree": 2, "disagree": 0}, "on_each_pair's_order": {"agree": 0, "disagree": 0, "too_close_to_tell": 1}, "mean_difference": 0.035, "mean_absolute_difference_as_percent_of_the_mean_size": 0.0, "mean_absolute_difference_in_changes_between_members_as_percent_of_their_mean_size": null}}}, {"quantity": "shift from free EtSH's C bonded to 2 H, C and S, in eV", "methods_and_checks": ["Plane-wave PAW DFT in VASP 6.6.1, as the difference of total energies with and without a core hole, corrected on a surface for the hole's periodic images. Each functional takes the same structure, which r²SCAN+rVV10 in our DFT code relaxed, mostly from a learned potential's proposal. Each element's binding energies are tied to one measured line, so the functionals' agreement on their size shows little, and it's their changes between members that test them. The runs have a frozen core, and on our test molecules r²SCAN's 2p shifts of Al, Si, P and S were on average 6 to 7% larger than all-electron PySCF's, by up to 0.6 eV, and some metals' were off by as large a share or more. A small shift whose initial- and final-state parts nearly cancel can be off by a larger one. A member with unlike atoms of an element gives the sort that its note names. Unless the quantity names an element, that atom can be of another element from one member to the next, as the one that binds comes first. Outside metals each face has its own zero, its vacuum level, so a change of binding energy between faces includes that of their potentials, and spectra wouldn't show it as it stands. Members can differ in their site and coverage, and their own records have the known errors."], "members": [{"member": "Mo(110), with half a layer of O in threefold hollows (2×1)", "note": "1s of C in C2H5S, bonded to 2 H, C and S; counted from free EtSH's C bonded to 2 H, C and S; its sort is unchecked against measurements", "r²SCAN": -1.81, "RPBE": -1.93, "PBEsol": -1.77}, {"member": "W(110), with half a layer of O in threefold hollows (2×1)", "note": "1s of C in C2H5S, bonded to 2 H, C and S; counted from free EtSH's C bonded to 2 H, C and S; its sort is unchecked against measurements", "r²SCAN": -1.74, "RPBE": -1.88, "PBEsol": -1.68}], "agreement": {"margin": 0.1, "all methods": {"on_each_member's_sign": {"agree": 2, "disagree": 0}, "on_each_pair's_order": {"agree": 0, "disagree": 0, "too_close_to_tell": 1}}, "RPBE against r²SCAN": {"on_each_member's_sign": {"agree": 2, "disagree": 0}, "on_each_pair's_order": {"agree": 0, "disagree": 0, "too_close_to_tell": 1}, "mean_difference": -0.13, "mean_absolute_difference_as_percent_of_the_mean_size": 7.3, "mean_absolute_difference_in_changes_between_members_as_percent_of_their_mean_size": null}, "PBEsol against r²SCAN": {"on_each_member's_sign": {"agree": 2, "disagree": 0}, "on_each_pair's_order": {"agree": 0, "disagree": 0, "too_close_to_tell": 1}, "mean_difference": 0.05, "mean_absolute_difference_as_percent_of_the_mean_size": 2.8, "mean_absolute_difference_in_changes_between_members_as_percent_of_their_mean_size": null}}}, {"quantity": "shift from free EtSH's C bonded to 3 H and C, in eV", "methods_and_checks": ["Plane-wave PAW DFT in VASP 6.6.1, as the difference of total energies with and without a core hole, corrected on a surface for the hole's periodic images. Each functional takes the same structure, which r²SCAN+rVV10 in our DFT code relaxed, mostly from a learned potential's proposal. Each element's binding energies are tied to one measured line, so the functionals' agreement on their size shows little, and it's their changes between members that test them. The runs have a frozen core, and on our test molecules r²SCAN's 2p shifts of Al, Si, P and S were on average 6 to 7% larger than all-electron PySCF's, by up to 0.6 eV, and some metals' were off by as large a share or more. A small shift whose initial- and final-state parts nearly cancel can be off by a larger one. A member with unlike atoms of an element gives the sort that its note names. Unless the quantity names an element, that atom can be of another element from one member to the next, as the one that binds comes first. Outside metals each face has its own zero, its vacuum level, so a change of binding energy between faces includes that of their potentials, and spectra wouldn't show it as it stands. Members can differ in their site and coverage, and their own records have the known errors."], "members": [{"member": "Mo(110), with half a layer of O in threefold hollows (2×1)", "note": "1s of C in C2H5S, bonded to 3 H and C; counted from free EtSH's C bonded to 3 H and C; its own record has a doubt; its sort is unchecked against measurements. With a hole in every cell the work function is under 2 eV, so the species probably draws too many electrons.", "r²SCAN": -0.85, "RPBE": -0.91, "PBEsol": -0.84}, {"member": "W(110), with half a layer of O in threefold hollows (2×1)", "note": "1s of C in C2H5S, bonded to 3 H and C; counted from free EtSH's C bonded to 3 H and C; its sort is unchecked against measurements", "r²SCAN": -0.95, "RPBE": -1.06, "PBEsol": -0.94}], "agreement": {"margin": 0.1, "all methods": {"on_each_member's_sign": {"agree": 2, "disagree": 0}, "on_each_pair's_order": {"agree": 0, "disagree": 0, "too_close_to_tell": 1}}, "RPBE against r²SCAN": {"on_each_member's_sign": {"agree": 2, "disagree": 0}, "on_each_pair's_order": {"agree": 0, "disagree": 0, "too_close_to_tell": 1}, "mean_difference": -0.085, "mean_absolute_difference_as_percent_of_the_mean_size": 9.4, "mean_absolute_difference_in_changes_between_members_as_percent_of_their_mean_size": null}, "PBEsol against r²SCAN": {"on_each_member's_sign": {"agree": 2, "disagree": 0}, "on_each_pair's_order": {"agree": 0, "disagree": 0, "too_close_to_tell": 1}, "mean_difference": 0.01, "mean_absolute_difference_as_percent_of_the_mean_size": 1.1, "mean_absolute_difference_in_changes_between_members_as_percent_of_their_mean_size": null}}}, {"quantity": "shift from the substrate's own line, of a surface atom that the species has changed, in eV", "methods_and_checks": ["Plane-wave PAW DFT in VASP 6.6.1, as the difference of total energies with and without a core hole, corrected on a surface for the hole's periodic images. Each functional takes the same structure, which r²SCAN+rVV10 in our DFT code relaxed, mostly from a learned potential's proposal. Each element's binding energies are tied to one measured line, so the functionals' agreement on their size shows little, and it's their changes between members that test them. The runs have a frozen core, and on our test molecules r²SCAN's 2p shifts of Al, Si, P and S were on average 6 to 7% larger than all-electron PySCF's, by up to 0.6 eV, and some metals' were off by as large a share or more. A small shift whose initial- and final-state parts nearly cancel can be off by a larger one. A member with unlike atoms of an element gives the sort that its note names. Unless the quantity names an element, that atom can be of another element from one member to the next, as the one that binds comes first. Outside metals each face has its own zero, its vacuum level, so a change of binding energy between faces includes that of their potentials, and spectra wouldn't show it as it stands. Members can differ in their site and coverage, and their own records have the known errors."], "members": [{"member": "Mo(110), with half a layer of O in threefold hollows (2×1)", "note": "3d5/2 of surface Mo bonded to O and 10 Mo, and to S of the species; its sort is unchecked against measurements", "r²SCAN": 0.21, "RPBE": 0.17, "PBEsol": 0.16}, {"member": "W(110), with half a layer of O in threefold hollows (2×1)", "note": "4f7/2 of surface W bonded to O and 10 W, and to S of the species; its sort is unchecked against measurements", "r²SCAN": 0.2, "RPBE": 0.16, "PBEsol": 0.16}], "agreement": {"margin": 0.1, "all methods": {"on_each_member's_sign": {"agree": 2, "disagree": 0}, "on_each_pair's_order": {"agree": 0, "disagree": 0, "too_close_to_tell": 1}}, "RPBE against r²SCAN": {"on_each_member's_sign": {"agree": 2, "disagree": 0}, "on_each_pair's_order": {"agree": 0, "disagree": 0, "too_close_to_tell": 1}, "mean_difference": -0.04, "mean_absolute_difference_as_percent_of_the_mean_size": 19.5, "mean_absolute_difference_in_changes_between_members_as_percent_of_their_mean_size": null}, "PBEsol against r²SCAN": {"on_each_member's_sign": {"agree": 2, "disagree": 0}, "on_each_pair's_order": {"agree": 0, "disagree": 0, "too_close_to_tell": 1}, "mean_difference": -0.045, "mean_absolute_difference_as_percent_of_the_mean_size": 22.0, "mean_absolute_difference_in_changes_between_members_as_percent_of_their_mean_size": null}}}]}